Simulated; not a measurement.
{"formula": "MgScGaO4", "space_group": "Imma", "property": "point defect", "of": {"defect": "Ga vacancy"}, "method": {"name": "HSE06 supercell at one k-point, with the atoms held where r²SCAN left them after a search in PBEsol, and corrected for its size", "program": "VASP 6.6.1, with our DFT code for the band gap and the permittivities, and pydefect 0.10.1 for the correction", "known_error": "This sort of defect wasn't checked systematically, but donors' levels deeper than 0.1 eV were 0.3 eV from measured ones on average, and anion vacancies' 0.5 eV; it binds localised holes less deeply than our study in r²SCAN, by up to 2 eV in the widest gaps."}, "notes": ["Charges from +3 to −3 were calculated, in a supercell of 84 atoms whose images lie 10.3 Å apart. There, at one mean-value k-point, away from Γ, VASP relaxed 49 defect structures with PBEsol, and then, with r²SCAN, the best at each charge that the defect held. A relaxation stops, often at its first step in the second functional, once it is predicted to gain under 4 meV more in the first or 8 meV in the second, and that gain is counted. One that runs out of steps may have up to 50 meV left. The size correction (after Kumagai and Oba) uses a static permittivity of 11.2 to 12.2 by axis.", "VASP then ran HSE06 on six of the defect's structures and on the perfect cell, with the atoms held. Those are the states that were stable in r²SCAN or might become so, and the hybrid hasn't tested any other charge. The valence-band top is the perfect cell's highest level, moved by r²SCAN's step from its k-point to the true top, and the gap of 4.8 eV is HSE06's by our DFT code.", "At a charge of −1 or above, the vacancy's holes can bond the anions around it in many ways. So further starting structures brought those anions together, or moved one towards the empty site. The most promising new structures, if any, were also relaxed in r²SCAN, and count where it finds them clearly lower. A still lower one isn't ruled out.", "Each charge's spin was chosen at a k-point that splits degenerate levels, and in PBEsol unless another came close there, so a higher one may be the true one. Only the nearest neighbours are listed, so longer bonds may be left out.", "The remaining notes are on the crystal's structure and ground state.", "The gap in r²SCAN is typically 20 to 30% too narrow, by our tests."], "caution": "Some of these results are doubtful; see the notes after them.", "values": {"host_band_gap_eV": 4.78, "stable_charges": null, "transition_levels": [{"charges": "+3/+1", "above_valence_band_eV": null, "below_conduction_band_eV": null}, {"charges": "+1/0", "above_valence_band_eV": null, "below_conduction_band_eV": null}, {"charges": "0/-2", "above_valence_band_eV": null, "below_conduction_band_eV": null}, {"charges": "-2/-3", "above_valence_band_eV": 2.18, "below_conduction_band_eV": 2.6}]}, "structure": {"cell": {"a": 5.943, "b": 6.068, "c": 8.454}, "sites": [["Mg", "4c", 0.25, 0.25, 0.25], ["Sc", "4a", 0, 0, 0], ["Ga", "4e", 0, 0.25, 0.6293], ["O", "8h", 0, 0.007, 0.2468], ["O", "8i", 0.2435, 0.25, 0.0031]], "relaxed_in": "r²SCAN", "starting_structure": "a calculated one from the Alexandria database"}, "ground_state": {"method": "r²SCAN", "program": "our DFT code", "energy_above_hull_meV_per_atom": 36, "magnetic_order": "none"}, "notes_on_the_results": {"notes": ["As the Fermi level rises through the gap, the defect's charge seems to go from +3 to +1, then 0, then −2, then −3. (+3/+1) isn't settled, and came out 0.99 eV above the valence-band top and 3.79 eV below the conduction-band bottom. It takes more than one electron at once (negative U), and there the charge +2 lies 0.18 eV higher. (+1/0) isn't settled, and came out 1.63 eV above the valence-band top and 3.15 eV below the conduction-band bottom. (0/−2) isn't settled: at a charge of −1, a further hole may well be held like the one before it, but this method can't show by how much. Whatever that state's energy, the charges 0 and −2 cross 1.95 eV above the valence-band top and 2.83 eV below the conduction-band bottom. The charge of 0 may not be stable at all, since the state at a charge of −1 may lie lower. (−2/−3) lies 2.18 eV above the valence-band top and 2.60 eV below the conduction-band bottom.", "Counting from the valence-band top, the study from r²SCAN's energies, in the same gap, has (+3/+1) at 0.74 eV; (+1/−2) unsettled at 1.64 eV; (−2/−3) at 2.62 eV. That study's energy at a charge of −2 isn't plain r²SCAN's, whose self-interaction tends to spread a carrier. The trapped hole's energy is taken from its orbital, as calculated in the same structure without that carrier. Not all of that study's levels are settled.", "At a charge of −3, its 4 nearest O (at first 1.88 Å away) move about 0.25 Å outwards. At a charge of −2, with one unpaired electron and 83% of the atoms' spin on one O, its 4 nearest O (at first 1.88 Å away) move about 0.25 Å outwards. At a charge of 0, with one unpaired electron and 71% of the atoms' spin on one O, one O atom nearby moves 2.0 Å, into the empty site, and then has 1 O at 1.38 Å. At a charge of +1, with two unpaired electrons and 80% of the atoms' spin on two O, one O atom nearby moves 2.1 Å, into the empty site, and then has 1 O at 1.27 Å. At a charge of +3, one O atom nearby moves 1.8 Å, into the empty site, and then has 2 O at 1.39 to 1.46 Å, while one other O atom moves 1.8 Å, and 4 atoms have between them formed 3 O–O bonds of 1.39 to 1.46 Å.", "At a charge of +2, HSE06 leaves a force of 1.9 eV/Å, net of any in the perfect cell, on an atom of a localised state that misses being stable by 0.18 eV, so that state might gain up to some tenths of an eV by relaxing. With self-interaction taken out, the study in r²SCAN traps a hole 2.62 eV from the valence-band top, at a charge of −2. Methods can differ by half an eV or more on such a carrier, even on one structure.", "The study in r²SCAN has these doubts, which the hybrid hasn't tested. With the Fermi level at the conduction-band bottom, Sc on Ga's site and a distant vacancy of Sc together cost 0.6 eV less, so there this vacancy may turn into such a pair.", "HSE06 often makes so wide a gap too narrow, by a few tenths of an eV or, in the widest, by over 2 eV, so levels may lie further from one edge or both than is given, and one just inside the true gap may be missed."]}, "run_times": {"this_property": ["Our DFT code, r²SCAN single point (14 atoms, 4×4×4 k-mesh): 8 s on 4 vCPUs (Intel Xeon).", "Our DFT code, HSE06 single point with band energies (14 atoms, 45 k-points, bands at 2 k-points): 18 s on 16 vCPUs (AMD EPYC).", "Our DFT code, r²SCAN single point with band energies (14 atoms, 5×5×5 k-mesh, bands at 4 k-points): 10 s on 4 vCPUs (Intel Xeon).", "Our DFT code, r²SCAN DFPT Γ-point phonons, permittivity and Born charges with their ground state (14 atoms, 4×4×4 k-mesh, further k-points of its own for the field's response): 21 s on 16 vCPUs (AMD EPYC).", "pydefect, finite-size charge corrections, 64 runs: 1 to 3 s each on 4 vCPUs, summing to 93 s.", "Its runs, timed or not, include those on the perfect crystal, and the semilocal search for the defect's structures."]}}